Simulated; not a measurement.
{"formula": "La4Te3", "space_group": "I-43d", "property": "electric field gradients and quadrupole couplings", "method": {"name": "r²SCAN+rVV10", "program": "dft", "known_error": "In our tests on 74 crystals, 83 quadrupole couplings of various elements lay typically 10% from the measured ones, and within 25% four times in five, though small ones can be far off."}, "notes": ["The gradients are for atoms at rest. Vzz is the tensor's principal value of largest size. A coupling is the size of eQVzz/h, for the isotope's tabulated quadrupole moment Q (Stone, IAEA, INDC(NDS)-0833, 2021).", "Spin–orbit coupling is left out, which can move the gradients at and beside Te. In our tests it moved some heavy elements' by next to nothing, and Bi's in Bi₂Se₃ by over half."], "caution": "Some of these results are doubtful; see the notes after them.", "structure": {"cell": {"a": 9.591}, "sites": [["La", "16c", 0.0713, 0.0713, 0.0713], ["Te", "12a", 0.375, 0, 0.25]], "relaxed_in": "r²SCAN+rVV10", "starting_structure": "a calculated one from the Alexandria database"}, "values": {"sites": {"La": {"Vzz_1e21_V_per_m2": -2.49, "asymmetry": 0.0, "Vzz_axis": "along ⟨111⟩", "isotope": "139La", "quadrupole_coupling_size_MHz": 12.4, "highest_NQR_line_MHz": 2.66}, "Te": {"Vzz_1e21_V_per_m2": 7.01, "asymmetry": 0.0}}}, "ground_state": {"method": "r²SCAN+rVV10", "program": "dft", "energy_above_hull_meV_per_atom": 31, "magnetic_order": "none"}, "notes_on_the_results": {"notes": ["Among the atoms of La, Vzz lies along 4 different directions.", "At Te, a coarser mesh of k-points may change the gradient by up to a quarter, or by 0.04 × 10²¹ V/m² where it is small."]}, "run_times": {"this_property": ["r²SCAN+rVV10 single point with electric field gradients (14 atoms, 8×8×8 k-mesh): 24 s on 16 vCPUs (AMD EPYC).", "r²SCAN+rVV10 single point with electric field gradients (14 atoms, 6×6×6 k-mesh): 50 s on 4 vCPUs (Intel Xeon).", "Together these used 9.7 vCPU-minutes."]}}